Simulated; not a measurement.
{"formula": "C6H8FeN8O2S2", "space_group": "C2/c", "property": "magnetic ground state among collinear orders", "method": {"name": "r²SCAN+rVV10", "program": "dft", "known_error": "On insulators without a U in our tests, it told rightly whether a magnet has a net moment or is an antiferromagnet in 124 of 135, missed measured ordered moments by 0.4 μB on average, and gave an order to 9 of 22 that really have none. Its competing phases and elements may have used one too. Put on one zero, their energies agreed within 0.13 meV per atom in nine of ten, but about one magnetic run in fifty ended in another state."}, "notes": ["The moments are spins alone, and a site's is that within a sphere whose radius is about 0.4 of its atom's shortest bond.", "Without a U, the gap in r²SCAN+rVV10 of a compound with moments on an open d shell can be several times too narrow."], "caution": "Some of these results are doubtful; see the notes after them.", "values": {"magnetic_order": "ferromagnetic", "kind_of_order_is_decided_in_this_method": false, "net_moment_μB_per_formula_unit": 4.0, "magnetisation_T": 0.16, "site_moments_μB": {"Fe": 3.44}, "list_of_orders": [{"order": "spins opposed in all of the Fe–Fe pairs at 5.81 Å, half at 6.53 Å and all at 9.12 Å", "energy_meV_per_magnetic_atom": -0.1}, {"order": "spins opposed in none of the Fe–Fe pairs at 5.81 Å, none at 6.53 Å and all at 9.12 Å", "energy_meV_per_magnetic_atom": -0.1}, {"order": "spins opposed in none of the Fe–Fe pairs at 5.81 Å, half at 6.53 Å and half at 9.12 Å", "energy_meV_per_magnetic_atom": 0.0}, {"order": "spins opposed in all of the Fe–Fe pairs at 5.81 Å, half at 6.53 Å and half at 9.12 Å", "energy_meV_per_magnetic_atom": 0.0}, {"order": "parallel spins", "energy_meV_per_magnetic_atom": 0}]}, "structure": {"cell": {"a": 19.07, "b": 5.81, "c": 11.693, "beta": 112.07}, "sites": [["Fe", "4c", 0.25, 0.25, 0], ["C", "8f", 0.0841, 0.0953, 0.8523], ["C", "8f", 0.0852, 0.2094, 0.2431], ["C", "8f", 0.129, 0.4145, 0.5466], ["O", "8f", 0.2467, 0.4607, 0.8509], ["N", "8f", 0.0387, 0.0621, 0.2723], ["N", "8f", 0.1542, 0.047, 0.8715], ["N", "8f", 0.1551, 0.1458, 0.3031], ["N", "8f", 0.1745, 0.4595, 0.0358], ["H", "8f", 0.0653, 0.3526, 0.1798], ["H", "8f", 0.0636, 0.2339, 0.8926], ["H", "8f", 0.2175, 0.0513, 0.1895], ["H", "8f", 0.225, 0.3837, 0.3377], ["S", "8f", 0.0656, 0.2434, 0.5604]], "relaxed_in": "r²SCAN+rVV10", "starting_structure": "a measured one from the Crystallography Open Database"}, "ground_state": {"method": "r²SCAN+rVV10", "program": "dft", "energy_above_hull_meV_per_atom": 295}, "notes_on_the_results": {"notes": ["By their coarse meshes of k-points, the list's energies can be several meV off.", "The lowest orders that were compared lie within 1 meV per magnetic atom of each other, so in this method the crystal would order only below about 10 K, if at all, unless other pairs of spins couple more strongly.", "The magnetic order is undecided, since the lowest states are too close to rank with confidence. One of them has opposed spins and no net moment, and the values are for another.", "This is the lowest state found from nine collinear starts. The list's distances and energies, per Fe, are from rougher runs with fewer k-points, on the structure relaxed from parallel spins. The differences below zero are too small for those runs to tell, and weren't followed up. The list leaves out further states, from 0.0 up."]}}